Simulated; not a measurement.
{"series": "A molecule breaks one of a surface atom's bonds (the etchant: FNO; the proton's relay: none; the surface: α-cristobalite SiO₂(101) with 4.9 single silanols per nm²; the site: 1; the atom's end groups at first: F; the kind of bond: one to the solid; the earlier steps' gas: HF)", "what_changes": "the number of earlier steps on that atom", "about": "These values are gathered from the members' own records, and the series may have further members that aren't given here. A pair of members is compared in the methods that have both. The methods disagree on it if two put it in opposite orders, each by more than any stated margin, and it's otherwise too close to tell if one is within that margin. Signs are counted likewise. A percentage is null where the mean size is within the margin. Agreement between methods doesn't show that they're right.", "quantities": [{"quantity": "the barrier from the lowest earlier minimum on the surface to the saddle, in eV", "methods_and_checks": ["Plane-wave PAW DFT on slabs in VASP 6.6.1, with no zero-point terms. A learned potential proposed the structures, r²SCAN+rVV10 converged them, and any other method is a single point on those. Where 17 saddles from the same search were set against experiments, mostly for small molecules on silicon and metals, r²SCAN+rVV10's energy from the gas was off by 0.38 eV on average (70% of their mean size), and too low in 16. Against seven measured activation energies of eliminations from silanes, halodisilanes and germanes in the gas, r²SCAN+rVV10 with zero-point terms was off by 0.18 eV on average (8%), and missed our mark on the changes between like reactions (0.28 eV off, or about 100% of their mean size). On those molecules ωB97M-V (7%) and CCSD(T) (5%) met our marks. The highest step of one atom's removal didn't predict the measured activation energies of eight whole etches of Si and SiO₂, and missed our mark. Three of those, all by halogens or their atoms, had a stage for which no path to a stable product was found, and the other five were off by 0.8 eV on average (about 80%). These checks, and any counts of repeated searches, are from calculations in our DFT code, another code. The quickest 26 of 28 steps that were searched afresh in both codes had the same sort of outcome, though in one a search found only a part of the path. Their r²SCAN+rVV10 barriers and other energies differed by a mean 0.018 eV (under 2%), and by at most 0.05 eV but for two reaction energies (0.13 and 0.28 eV), whose searches probably found different products. The other 2 weren't compared. RPBE has no dispersion term, so can put a state that dispersion binds, as it does a large adsorbed molecule, far too high. The methods' agreement is therefore also counted without it. A value “on a cluster” is a hybrid's on the slab, corrected to the named method on a cluster that is cut from it, and so isn't independent of that hybrid's."], "members": [{"member": "1, (*O)₂SiF₂, bond to *O (a back bond)", "note": "Its own record lists a doubt.", "r²SCAN+rVV10": 0.6, "CCSD(T) on a cluster": 0.71, "HSE06-D3(BJ)": 0.72, "rev-vdW-DF2": 0.66, "RPBE": 0.87, "ωB97M-V on a cluster": 0.62}, {"member": "2, (*O)SiF₃, bond to *O (a back bond)", "note": "Its own record lists a doubt. Its saddle is very loose, or another motion's.", "r²SCAN+rVV10": 0.56, "CCSD(T) on a cluster": 0.61, "HSE06-D3(BJ)": 0.64, "rev-vdW-DF2": 0.63, "RPBE": 0.97, "ωB97M-V on a cluster": 0.59}], "agreement": {"margin": 0.03, "all methods but CCSD(T) on a cluster and RPBE and ωB97M-V on a cluster": {"on_each_member's_sign": {"agree": 2, "disagree": 0}, "on_each_pair's_order": {"agree": 0, "disagree": 0, "too_close_to_tell": 1}}, "all methods": {"on_each_member's_sign": {"agree": 2, "disagree": 0}, "on_each_pair's_order": {"agree": 0, "disagree": 1}}, "HSE06-D3(BJ) against r²SCAN+rVV10": {"on_each_member's_sign": {"agree": 2, "disagree": 0}, "on_each_pair's_order": {"agree": 1, "disagree": 0}, "mean_difference": 0.1, "mean_absolute_difference_as_percent_of_the_mean_size": 17.2, "mean_absolute_difference_in_changes_between_members_as_percent_of_their_mean_size": 100.0}, "rev-vdW-DF2 against r²SCAN+rVV10": {"on_each_member's_sign": {"agree": 2, "disagree": 0}, "on_each_pair's_order": {"agree": 0, "disagree": 0, "too_close_to_tell": 1}, "mean_difference": 0.065, "mean_absolute_difference_as_percent_of_the_mean_size": 11.2, "mean_absolute_difference_in_changes_between_members_as_percent_of_their_mean_size": 25.0}, "CCSD(T) on a cluster against r²SCAN+rVV10": {"on_each_member's_sign": {"agree": 2, "disagree": 0}, "on_each_pair's_order": {"agree": 1, "disagree": 0}, "mean_difference": 0.08, "mean_absolute_difference_as_percent_of_the_mean_size": 13.8, "mean_absolute_difference_in_changes_between_members_as_percent_of_their_mean_size": 150.0}, "RPBE against r²SCAN+rVV10": {"on_each_member's_sign": {"agree": 2, "disagree": 0}, "on_each_pair's_order": {"agree": 0, "disagree": 1}, "mean_difference": 0.34, "mean_absolute_difference_as_percent_of_the_mean_size": 58.6, "mean_absolute_difference_in_changes_between_members_as_percent_of_their_mean_size": 350.0}, "ωB97M-V on a cluster against r²SCAN+rVV10": {"on_each_member's_sign": {"agree": 2, "disagree": 0}, "on_each_pair's_order": {"agree": 0, "disagree": 0, "too_close_to_tell": 1}, "mean_difference": 0.025, "mean_absolute_difference_as_percent_of_the_mean_size": 4.3, "mean_absolute_difference_in_changes_between_members_as_percent_of_their_mean_size": 25.0}}}, {"quantity": "the largest rise on the whole way from the reactants to the products, any desorption included, in eV", "methods_and_checks": ["Plane-wave PAW DFT on slabs in VASP 6.6.1, with no zero-point terms. A learned potential proposed the structures, r²SCAN+rVV10 converged them, and any other method is a single point on those. Where 17 saddles from the same search were set against experiments, mostly for small molecules on silicon and metals, r²SCAN+rVV10's energy from the gas was off by 0.38 eV on average (70% of their mean size), and too low in 16. Against seven measured activation energies of eliminations from silanes, halodisilanes and germanes in the gas, r²SCAN+rVV10 with zero-point terms was off by 0.18 eV on average (8%), and missed our mark on the changes between like reactions (0.28 eV off, or about 100% of their mean size). On those molecules ωB97M-V (7%) and CCSD(T) (5%) met our marks. The highest step of one atom's removal didn't predict the measured activation energies of eight whole etches of Si and SiO₂, and missed our mark. Three of those, all by halogens or their atoms, had a stage for which no path to a stable product was found, and the other five were off by 0.8 eV on average (about 80%). These checks, and any counts of repeated searches, are from calculations in our DFT code, another code. The quickest 26 of 28 steps that were searched afresh in both codes had the same sort of outcome, though in one a search found only a part of the path. Their r²SCAN+rVV10 barriers and other energies differed by a mean 0.018 eV (under 2%), and by at most 0.05 eV but for two reaction energies (0.13 and 0.28 eV), whose searches probably found different products. The other 2 weren't compared. RPBE has no dispersion term, so can put a state that dispersion binds, as it does a large adsorbed molecule, far too high. The methods' agreement is therefore also counted without it. A value “on a cluster” is a hybrid's on the slab, corrected to the named method on a cluster that is cut from it, and so isn't independent of that hybrid's."], "members": [{"member": "1, (*O)₂SiF₂, bond to *O (a back bond)", "note": "Its own record lists a doubt.", "r²SCAN+rVV10": 0.6, "CCSD(T) on a cluster": 0.71, "HSE06-D3(BJ)": 0.72, "rev-vdW-DF2": 0.66, "RPBE": 0.87, "ωB97M-V on a cluster": 0.62}, {"member": "2, (*O)SiF₃, bond to *O (a back bond)", "note": "Its own record lists a doubt. Its saddle is very loose, or another motion's.", "r²SCAN+rVV10": 0.56, "CCSD(T) on a cluster": 0.61, "HSE06-D3(BJ)": 0.64, "rev-vdW-DF2": 0.63, "RPBE": 0.97, "ωB97M-V on a cluster": 0.59}], "agreement": {"margin": 0.03, "all methods but CCSD(T) on a cluster and RPBE and ωB97M-V on a cluster": {"on_each_member's_sign": {"agree": 2, "disagree": 0}, "on_each_pair's_order": {"agree": 0, "disagree": 0, "too_close_to_tell": 1}}, "all methods": {"on_each_member's_sign": {"agree": 2, "disagree": 0}, "on_each_pair's_order": {"agree": 0, "disagree": 1}}, "HSE06-D3(BJ) against r²SCAN+rVV10": {"on_each_member's_sign": {"agree": 2, "disagree": 0}, "on_each_pair's_order": {"agree": 1, "disagree": 0}, "mean_difference": 0.1, "mean_absolute_difference_as_percent_of_the_mean_size": 17.2, "mean_absolute_difference_in_changes_between_members_as_percent_of_their_mean_size": 100.0}, "rev-vdW-DF2 against r²SCAN+rVV10": {"on_each_member's_sign": {"agree": 2, "disagree": 0}, "on_each_pair's_order": {"agree": 0, "disagree": 0, "too_close_to_tell": 1}, "mean_difference": 0.065, "mean_absolute_difference_as_percent_of_the_mean_size": 11.2, "mean_absolute_difference_in_changes_between_members_as_percent_of_their_mean_size": 25.0}, "CCSD(T) on a cluster against r²SCAN+rVV10": {"on_each_member's_sign": {"agree": 2, "disagree": 0}, "on_each_pair's_order": {"agree": 1, "disagree": 0}, "mean_difference": 0.08, "mean_absolute_difference_as_percent_of_the_mean_size": 13.8, "mean_absolute_difference_in_changes_between_members_as_percent_of_their_mean_size": 150.0}, "RPBE against r²SCAN+rVV10": {"on_each_member's_sign": {"agree": 2, "disagree": 0}, "on_each_pair's_order": {"agree": 0, "disagree": 1}, "mean_difference": 0.34, "mean_absolute_difference_as_percent_of_the_mean_size": 58.6, "mean_absolute_difference_in_changes_between_members_as_percent_of_their_mean_size": 350.0}, "ωB97M-V on a cluster against r²SCAN+rVV10": {"on_each_member's_sign": {"agree": 2, "disagree": 0}, "on_each_pair's_order": {"agree": 0, "disagree": 0, "too_close_to_tell": 1}, "mean_difference": 0.025, "mean_absolute_difference_as_percent_of_the_mean_size": 4.3, "mean_absolute_difference_in_changes_between_members_as_percent_of_their_mean_size": 25.0}}}, {"quantity": "the saddle's energy from the gas, in eV", "methods_and_checks": ["Plane-wave PAW DFT on slabs in VASP 6.6.1, with no zero-point terms. A learned potential proposed the structures, r²SCAN+rVV10 converged them, and any other method is a single point on those. Where 17 saddles from the same search were set against experiments, mostly for small molecules on silicon and metals, r²SCAN+rVV10's energy from the gas was off by 0.38 eV on average (70% of their mean size), and too low in 16. Against seven measured activation energies of eliminations from silanes, halodisilanes and germanes in the gas, r²SCAN+rVV10 with zero-point terms was off by 0.18 eV on average (8%), and missed our mark on the changes between like reactions (0.28 eV off, or about 100% of their mean size). On those molecules ωB97M-V (7%) and CCSD(T) (5%) met our marks. The highest step of one atom's removal didn't predict the measured activation energies of eight whole etches of Si and SiO₂, and missed our mark. Three of those, all by halogens or their atoms, had a stage for which no path to a stable product was found, and the other five were off by 0.8 eV on average (about 80%). These checks, and any counts of repeated searches, are from calculations in our DFT code, another code. The quickest 26 of 28 steps that were searched afresh in both codes had the same sort of outcome, though in one a search found only a part of the path. Their r²SCAN+rVV10 barriers and other energies differed by a mean 0.018 eV (under 2%), and by at most 0.05 eV but for two reaction energies (0.13 and 0.28 eV), whose searches probably found different products. The other 2 weren't compared. RPBE has no dispersion term, so can put a state that dispersion binds, as it does a large adsorbed molecule, far too high. The methods' agreement is therefore also counted without it. A value “on a cluster” is a hybrid's on the slab, corrected to the named method on a cluster that is cut from it, and so isn't independent of that hybrid's."], "members": [{"member": "1, (*O)₂SiF₂, bond to *O (a back bond)", "note": "Its own record lists a doubt.", "r²SCAN+rVV10": 0.07, "CCSD(T) on a cluster": 0.26, "HSE06-D3(BJ)": 0.3, "rev-vdW-DF2": 0.18, "RPBE": 0.74, "ωB97M-V on a cluster": 0.21}, {"member": "2, (*O)SiF₃, bond to *O (a back bond)", "note": "Its own record lists a doubt. Its saddle is very loose, or another motion's.", "r²SCAN+rVV10": -0.01, "CCSD(T) on a cluster": 0.15, "HSE06-D3(BJ)": 0.21, "rev-vdW-DF2": 0.13, "RPBE": 0.89, "ωB97M-V on a cluster": 0.17}], "agreement": {"margin": 0.03, "all methods but CCSD(T) on a cluster and RPBE and ωB97M-V on a cluster": {"on_each_member's_sign": {"agree": 1, "disagree": 0, "too_close_to_tell": 1}, "on_each_pair's_order": {"agree": 1, "disagree": 0}}, "all methods": {"on_each_member's_sign": {"agree": 1, "disagree": 0, "too_close_to_tell": 1}, "on_each_pair's_order": {"agree": 0, "disagree": 1}}, "HSE06-D3(BJ) against r²SCAN+rVV10": {"on_each_member's_sign": {"agree": 1, "disagree": 0, "too_close_to_tell": 1}, "on_each_pair's_order": {"agree": 1, "disagree": 0}, "mean_difference": 0.225, "mean_absolute_difference_as_percent_of_the_mean_size": 562.5, "mean_absolute_difference_in_changes_between_members_as_percent_of_their_mean_size": 12.5}, "rev-vdW-DF2 against r²SCAN+rVV10": {"on_each_member's_sign": {"agree": 1, "disagree": 0, "too_close_to_tell": 1}, "on_each_pair's_order": {"agree": 1, "disagree": 0}, "mean_difference": 0.125, "mean_absolute_difference_as_percent_of_the_mean_size": 312.5, "mean_absolute_difference_in_changes_between_members_as_percent_of_their_mean_size": 37.5}, "CCSD(T) on a cluster against r²SCAN+rVV10": {"on_each_member's_sign": {"agree": 1, "disagree": 0, "too_close_to_tell": 1}, "on_each_pair's_order": {"agree": 1, "disagree": 0}, "mean_difference": 0.175, "mean_absolute_difference_as_percent_of_the_mean_size": 437.5, "mean_absolute_difference_in_changes_between_members_as_percent_of_their_mean_size": 37.5}, "RPBE against r²SCAN+rVV10": {"on_each_member's_sign": {"agree": 1, "disagree": 0, "too_close_to_tell": 1}, "on_each_pair's_order": {"agree": 0, "disagree": 1}, "mean_difference": 0.785, "mean_absolute_difference_as_percent_of_the_mean_size": 1962.5, "mean_absolute_difference_in_changes_between_members_as_percent_of_their_mean_size": 287.5}, "ωB97M-V on a cluster against r²SCAN+rVV10": {"on_each_member's_sign": {"agree": 1, "disagree": 0, "too_close_to_tell": 1}, "on_each_pair's_order": {"agree": 1, "disagree": 0}, "mean_difference": 0.16, "mean_absolute_difference_as_percent_of_the_mean_size": 400.0, "mean_absolute_difference_in_changes_between_members_as_percent_of_their_mean_size": 50.0}}}, {"quantity": "the adsorption energy, in eV", "methods_and_checks": ["Plane-wave PAW DFT on slabs in VASP 6.6.1, with no zero-point terms. A learned potential proposed the structures, r²SCAN+rVV10 converged them, and any other method is a single point on those. Where 17 saddles from the same search were set against experiments, mostly for small molecules on silicon and metals, r²SCAN+rVV10's energy from the gas was off by 0.38 eV on average (70% of their mean size), and too low in 16. Against seven measured activation energies of eliminations from silanes, halodisilanes and germanes in the gas, r²SCAN+rVV10 with zero-point terms was off by 0.18 eV on average (8%), and missed our mark on the changes between like reactions (0.28 eV off, or about 100% of their mean size). On those molecules ωB97M-V (7%) and CCSD(T) (5%) met our marks. The highest step of one atom's removal didn't predict the measured activation energies of eight whole etches of Si and SiO₂, and missed our mark. Three of those, all by halogens or their atoms, had a stage for which no path to a stable product was found, and the other five were off by 0.8 eV on average (about 80%). These checks, and any counts of repeated searches, are from calculations in our DFT code, another code. The quickest 26 of 28 steps that were searched afresh in both codes had the same sort of outcome, though in one a search found only a part of the path. Their r²SCAN+rVV10 barriers and other energies differed by a mean 0.018 eV (under 2%), and by at most 0.05 eV but for two reaction energies (0.13 and 0.28 eV), whose searches probably found different products. The other 2 weren't compared. RPBE has no dispersion term, so can put a state that dispersion binds, as it does a large adsorbed molecule, far too high. The methods' agreement is therefore also counted without it. A value “on a cluster” is a hybrid's on the slab, corrected to the named method on a cluster that is cut from it, and so isn't independent of that hybrid's."], "members": [{"member": "1, (*O)₂SiF₂, bond to *O (a back bond)", "note": "Its own record lists a doubt.", "r²SCAN+rVV10": -0.52, "CCSD(T) on a cluster": -0.45, "HSE06-D3(BJ)": -0.41, "rev-vdW-DF2": -0.48, "RPBE": -0.13, "ωB97M-V on a cluster": -0.42}, {"member": "2, (*O)SiF₃, bond to *O (a back bond)", "note": "Its own record lists a doubt.", "r²SCAN+rVV10": -0.57, "CCSD(T) on a cluster": -0.47, "HSE06-D3(BJ)": -0.43, "rev-vdW-DF2": -0.5, "RPBE": -0.07, "ωB97M-V on a cluster": -0.42}], "agreement": {"margin": 0.03, "all methods but CCSD(T) on a cluster and RPBE and ωB97M-V on a cluster": {"on_each_member's_sign": {"agree": 2, "disagree": 0}, "on_each_pair's_order": {"agree": 0, "disagree": 0, "too_close_to_tell": 1}}, "all methods": {"on_each_member's_sign": {"agree": 2, "disagree": 0}, "on_each_pair's_order": {"agree": 0, "disagree": 1}}, "HSE06-D3(BJ) against r²SCAN+rVV10": {"on_each_member's_sign": {"agree": 2, "disagree": 0}, "on_each_pair's_order": {"agree": 0, "disagree": 0, "too_close_to_tell": 1}, "mean_difference": 0.125, "mean_absolute_difference_as_percent_of_the_mean_size": 22.9, "mean_absolute_difference_in_changes_between_members_as_percent_of_their_mean_size": 60.0}, "rev-vdW-DF2 against r²SCAN+rVV10": {"on_each_member's_sign": {"agree": 2, "disagree": 0}, "on_each_pair's_order": {"agree": 0, "disagree": 0, "too_close_to_tell": 1}, "mean_difference": 0.055, "mean_absolute_difference_as_percent_of_the_mean_size": 10.1, "mean_absolute_difference_in_changes_between_members_as_percent_of_their_mean_size": 60.0}, "CCSD(T) on a cluster against r²SCAN+rVV10": {"on_each_member's_sign": {"agree": 2, "disagree": 0}, "on_each_pair's_order": {"agree": 0, "disagree": 0, "too_close_to_tell": 1}, "mean_difference": 0.085, "mean_absolute_difference_as_percent_of_the_mean_size": 15.6, "mean_absolute_difference_in_changes_between_members_as_percent_of_their_mean_size": 60.0}, "RPBE against r²SCAN+rVV10": {"on_each_member's_sign": {"agree": 2, "disagree": 0}, "on_each_pair's_order": {"agree": 0, "disagree": 1}, "mean_difference": 0.445, "mean_absolute_difference_as_percent_of_the_mean_size": 81.7, "mean_absolute_difference_in_changes_between_members_as_percent_of_their_mean_size": 220.0}, "ωB97M-V on a cluster against r²SCAN+rVV10": {"on_each_member's_sign": {"agree": 2, "disagree": 0}, "on_each_pair's_order": {"agree": 0, "disagree": 0, "too_close_to_tell": 1}, "mean_difference": 0.125, "mean_absolute_difference_as_percent_of_the_mean_size": 22.9, "mean_absolute_difference_in_changes_between_members_as_percent_of_their_mean_size": 100.0}}}, {"quantity": "the reaction energy, in eV", "methods_and_checks": ["Plane-wave PAW DFT on slabs in VASP 6.6.1, with no zero-point terms. A learned potential proposed the structures, r²SCAN+rVV10 converged them, and any other method is a single point on those. Where 17 saddles from the same search were set against experiments, mostly for small molecules on silicon and metals, r²SCAN+rVV10's energy from the gas was off by 0.38 eV on average (70% of their mean size), and too low in 16. Against seven measured activation energies of eliminations from silanes, halodisilanes and germanes in the gas, r²SCAN+rVV10 with zero-point terms was off by 0.18 eV on average (8%), and missed our mark on the changes between like reactions (0.28 eV off, or about 100% of their mean size). On those molecules ωB97M-V (7%) and CCSD(T) (5%) met our marks. The highest step of one atom's removal didn't predict the measured activation energies of eight whole etches of Si and SiO₂, and missed our mark. Three of those, all by halogens or their atoms, had a stage for which no path to a stable product was found, and the other five were off by 0.8 eV on average (about 80%). These checks, and any counts of repeated searches, are from calculations in our DFT code, another code. The quickest 26 of 28 steps that were searched afresh in both codes had the same sort of outcome, though in one a search found only a part of the path. Their r²SCAN+rVV10 barriers and other energies differed by a mean 0.018 eV (under 2%), and by at most 0.05 eV but for two reaction energies (0.13 and 0.28 eV), whose searches probably found different products. The other 2 weren't compared. RPBE has no dispersion term, so can put a state that dispersion binds, as it does a large adsorbed molecule, far too high. The methods' agreement is therefore also counted without it. A value “on a cluster” is a hybrid's on the slab, corrected to the named method on a cluster that is cut from it, and so isn't independent of that hybrid's."], "members": [{"member": "1, (*O)₂SiF₂, bond to *O (a back bond)", "note": "Its own record lists a doubt. It's to the lowest product found, which is at another bond or site than the path. The path's own is -0.26 eV in r²SCAN+rVV10.", "r²SCAN+rVV10": -0.31, "HSE06-D3(BJ)": -0.22, "rev-vdW-DF2": -0.2, "RPBE": 0.3}, {"member": "2, (*O)SiF₃, bond to *O (a back bond)", "note": "Its own record lists a doubt.", "r²SCAN+rVV10": -0.07, "CCSD(T) on a cluster": -0.01, "HSE06-D3(BJ)": 0.04, "rev-vdW-DF2": -0.09, "RPBE": -0.21, "ωB97M-V on a cluster": 0.09}], "agreement": {"margin": 0.03, "all methods but RPBE and CCSD(T) on a cluster and ωB97M-V on a cluster": {"on_each_member's_sign": {"agree": 1, "disagree": 1}, "on_each_pair's_order": {"agree": 1, "disagree": 0}}, "all methods": {"on_each_member's_sign": {"agree": 0, "disagree": 2}, "on_each_pair's_order": {"agree": 0, "disagree": 1}}, "HSE06-D3(BJ) against r²SCAN+rVV10": {"on_each_member's_sign": {"agree": 1, "disagree": 1}, "on_each_pair's_order": {"agree": 1, "disagree": 0}, "mean_difference": 0.1, "mean_absolute_difference_as_percent_of_the_mean_size": 52.6, "mean_absolute_difference_in_changes_between_members_as_percent_of_their_mean_size": 8.3}, "rev-vdW-DF2 against r²SCAN+rVV10": {"on_each_member's_sign": {"agree": 2, "disagree": 0}, "on_each_pair's_order": {"agree": 1, "disagree": 0}, "mean_difference": 0.045, "mean_absolute_difference_as_percent_of_the_mean_size": 34.2, "mean_absolute_difference_in_changes_between_members_as_percent_of_their_mean_size": 54.2}, "RPBE against r²SCAN+rVV10": {"on_each_member's_sign": {"agree": 1, "disagree": 1}, "on_each_pair's_order": {"agree": 0, "disagree": 1}, "mean_difference": 0.235, "mean_absolute_difference_as_percent_of_the_mean_size": 197.4, "mean_absolute_difference_in_changes_between_members_as_percent_of_their_mean_size": 312.5}}}]}